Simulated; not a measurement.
{"formula": "Sm4O4Se3", "space_group": "Amm2", "property": "dielectric response", "method": {"name": "r²SCAN perturbation theory, at 0 K", "program": "our DFT code", "known_error": "In our tests against measurements, in r²SCAN, electronic permittivities of main-group and closed-shell compounds were typically 4% too high (65 crystals), and static ones from 20 to 40 were 16% off (20, mostly measured at room temperature); in oxides with 4f in the core, three electronic ones were within 7% and four static ones under 30 were 1 to 22% off."}, "notes": ["The indices and the reflectance, at normal incidence, hold well below the gap and above the vibrations, and the polarisability is by Clausius and Mossotti's relation. A single permittivity is a mean over directions, and the single index and the reflectance follow from the mean electronic permittivity. The principal indices are listed lowest first, and the birefringence is their spread.", "Tensors have x along a and y in the plane of a and b, and a Born tensor is that of the atom at its site's listed position, with a row for each direction of the field. An element's sites are numbered in the structure's order.", "The listed frequencies are harmonic, at Γ and transverse, with each degenerate set given once. Stability away from Γ wasn't calculated.", "The static permittivity is for a cell that keeps its shape, so it leaves out any part from a piezoelectric strain.", "The remaining notes are on the crystal's structure and ground state.", "Sm is calculated as trivalent, with its 4f electrons held in the core, so their moment and levels are left out. Its PAW file is pslibrary's, regenerated with an added f projector that was set by agreement with VASP.", "Sm's empty 4f level may really lie below the conduction band, and narrow the gap.", "The gap in r²SCAN is typically 20 to 30% too narrow, by our tests."], "caution": "Some of these results are doubtful; see the notes after them.", "values": {"static_permittivity": 21.7, "electronic_permittivity": 7.49, "ionic_permittivity": 14.2, "refractive_index": 2.74, "principal_refractive_indices": [2.212, 2.347, 3.475], "birefringence": 1.263, "reflectance_below_the_gap": 0.216, "electronic_polarisability_Å3_per_formula_unit": 34.5, "static_permittivity_tensor": [[35.8, 0, 0], [0, 17.8, 0], [0, 0, 11.5]], "electronic_permittivity_tensor": [[12.1, 0, 0], [0, 5.51, 0], [0, 0, 4.89]], "born_charges_e": [{"site": "Sm1", "mean": 4.24, "tensor": [[4.26, 0, 0], [0, 4.58, 0], [0, 0, 3.88]]}, {"site": "Sm2", "mean": 3.84, "tensor": [[3.24, 0, 0], [0, 4.44, 0], [0, 0, 3.83]]}, {"site": "Sm3", "mean": 4.1, "tensor": [[4.12, 0, -0.11], [0, 4.47, 0], [-0.29, 0, 3.7]]}, {"site": "O1", "mean": -2.84, "tensor": [[-2.7, 0, 0], [0, -3.19, 0], [0, 0, -2.62]]}, {"site": "O2", "mean": -2.79, "tensor": [[-3.01, 0, 0], [0, -2.88, 0], [0, 0, -2.5]]}, {"site": "O3", "mean": -2.82, "tensor": [[-2.99, 0, 0.37], [0, -2.93, 0], [0.26, 0, -2.55]]}, {"site": "Se1", "mean": -3.4, "tensor": [[-5.83, 0, 0], [0, -2.46, 0], [0, 0, -1.9]]}, {"site": "Se2", "mean": -0.8, "tensor": [[0.89, 0, 0.95], [0, -1.79, 0], [-0.11, 0, -1.5]]}], "infrared_active_frequencies_cm-1": [49, 69, 90, 91, 100, 117, 122, 128, 128, 134, 141, 150, 184, 186, 192, 220, 326, 344, 347, 360, 366, 416, 443, 470, 487, 493, 514], "permittivity_that_each_adds": [4.26, 0.28, 0.03, 0.01, 1.87, 0.32, 1.33, 0.65, 0.0, 0.36, 0.77, 0.16, 0.0, 0.04, 0.0, 0.02, 1.32, 0.03, 1.5, 0.4, 0.04, 0.09, 0.66, 0.0, 0.0, 0.03, 0.0], "other_optical_frequencies_cm-1": [98, 135, 410], "highest_polar_longitudinal_frequency_cm-1": 533}, "structure": {"cell": {"a": 8.408, "b": 3.945, "c": 12.737}, "sites": [["Sm", "2a", 0, 0, 0], ["Sm", "2b", 0.5, 0, 0.0168], ["Sm", "4c", 0.2369, 0, 0.6807], ["O", "2a", 0, 0, 0.5871], ["O", "2b", 0.5, 0, 0.6145], ["O", "4c", 0.2442, 0, 0.0854], ["Se", "2a", 0, 0, 0.3108], ["Se", "4c", 0.3531, 0, 0.3539]], "relaxed_in": "r²SCAN", "starting_structure": "a measured one from the Crystallography Open Database"}, "ground_state": {"method": "r²SCAN", "program": "our DFT code", "energy_above_hull_meV_per_atom": 0, "magnetic_order_without_4f_moments": "none"}, "notes_on_the_results": {"notes": ["The k-mesh may be coarse for the vibrations. It wasn't refined further, since a small error in their forces would change the static permittivity by under 4%.", "Of the 14.2 that the ions add to the mean permittivity, 4.26 comes from the vibration at 49 cm⁻¹ (kinetic energy 71% Se and 26% Sm), 1.87 from that at 100 cm⁻¹ (61% Se and 37% Sm) and 1.50 from that at 347 cm⁻¹ (93% O). The polar vibrations' mean frequency, weighted by what each adds and taken over inverse squares, is 79 cm⁻¹.", "The lowest optical vibration's kinetic energy is 71% Se and 26% Sm, and the highest one's 97% O."]}, "run_times": {"this_property": ["Our DFT code, r²SCAN DFPT Γ-point phonons, permittivity and Born charges with their ground state (11 atoms, 96 k-points, 480-point k-mesh for the field's response in a reduced basis): 12 min on 16 vCPUs (AMD EPYC)."]}}